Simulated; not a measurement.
{"what": "The passage of one Y atom through monolayer 1H-MoSe₂ with O in place of one Se of the upper face.", "series": ["Metals through monolayer 1H-MoSe₂ with O in place of one Se of the upper face (the metal changes)", "Y through openings in monolayer 1H-MoSe₂ (the opening changes)", "Y through sheets with O in place of one chalcogen of the upper face (the sheet changes)"], "method": "Plane-wave PAW DFT in our DFT code, with a smooth cutoff about 540 eV, Gaussian smearing of 0.01 eV, a dipole correction and a search for lower electronic states at each minimum and top. Structures, and every value that names no other method, are from r²SCAN+rVV10 on Γ alone, at its own lattice constant. The values of HSE06+rVV10, rev-vdW-DF2, RPBE are single points at those structures, and not their own minima or saddles. HSE06's rVV10 has our DFT code's own fitted damping. RPBE has no dispersion. Each value under energies includes the change that r²SCAN+rVV10 gave on a Γ-centred 3×3 k-mesh. The periodic cell is neutral, with one guest, and the sheet free-standing, with no substrate, metal film or field. Energies are static, with no zero-point or thermal terms, and with collinear spin and no spin–orbit coupling.", "search": "The learned potential PET-MAD-S 1.6 proposed the structures: it dropped the atom on up to ten spots of each face (or of one, where they're alike) and put it at 16 random places in the sheet, all within 2.5 Å of the defect's middle, and relaxed 14 ways through, of which 2 had their minima relaxed in DFT. The minima and tops given here were then relaxed in r²SCAN+rVV10, with every atom free and the cell fixed, the tops by a climbing elastic band. The atom was also dropped into the widest channel in r²SCAN+rVV10 itself. The path is the lowest over all those hops, which may be joined through copies by symmetry. Hops that looked far lower than the highest weren't climbed. No path was tried on which the atom stays behind in place of one of the sheet's, so a lower route may exist.", "lab_check": "The barriers are unchecked, as we found no measured one for a metal's passage through a known opening. Against related measurements, mostly on supported sheets or bulk crystals, r²SCAN+rVV10 missed two of our marks. Taking a top under the free atom's energy plus 0.3 eV as passable, it gave 4 of 5 reported outcomes (3 of them inferred with DFT's help), but not the only one that was blocked, Au at bilayer silica. For K on graphene it gave a binding 46% (0.46 eV) stronger, and a height just over 7% lower, than those on graphite, against marks of 25% and 7%. It met our marks on 6 bond lengths in graphene's holes (1.2% off on average; 4 are EXAFS fits of N-doped carbon powders) and on adatoms' sites and magnetism (5 of 6 right, but not Co's site).", "known_errors": "The search can miss a lower path or minimum. A second one, with other random starts and twice the effort, moved 5 of 58 random cases' barriers by over 0.1 eV: one down by 0.4 eV (53%), and four up by 8 to 14%. Another learned potential led DFT to a barrier over 0.1 eV lower in 2 of 27 (by 4 to 5%), and to such a deeper minimum in 1 of 28 (by 7% of its binding). Cells about twice as large moved 10 barriers by 0.05 eV on average (1.5% of their mean, but 45% of the smallest), and their binding energies by up to 7%, though the cases that depend most on the k-mesh weren't among them. In 4 cases VASP, on the same structures, differed by up to 0.02 eV in the barrier (at most 8%) and up to 0.13 eV in the binding energy (29% of that one).", "definitions": "A minimum counts if the guest has pulled none of the sheet's atoms from its place and lies within 3.3 Å of the defect's axis, or else only where no other was found. A landing is the lowest such one that an atom dropped from that side relaxed into, which can lie within the sheet, or at which the proposed paths stopped at over 2.2 Å from the middle on that side, if the way from there has the same top. A barrier is the path's top over that landing, so it leaves out the energy to get away again afterwards. The binding energy is the free atom's and the empty sheet's, less that of the deepest minimum that counts, which needn't lie on the path. A height is over the sheet's middle plane, as that lies about the atom. The solid metal is hcp Y.", "empty_sheet": {"cell": "Mo27Se53O1", "unstrained_lattice_constant_A": 3.304, "faces_are_alike": false, "widest_straight_channel_radius_to_the_nuclei_A": 1.83, "cell_moment_muB": {"r²SCAN+rVV10": 0.0, "HSE06+rVV10": 0.0, "rev-vdW-DF2": 0.0, "RPBE": 0.0}, "highest_filled_and_lowest_empty_level_from_the_upper_vacuum_eV": {"r²SCAN+rVV10": [-5.63, -4.09], "HSE06+rVV10": [-5.86, -3.95]}, "about": "This is the lowest form that was found from starts near the plain cut. One whose atoms have hopped to other sites could be lower.", "largest_move_as_the_opening_relaxed_A": 0.25}, "free_atom_moment_muB": {"r²SCAN+rVV10": 1.0, "HSE06+rVV10": 1.0, "rev-vdW-DF2": 1.0, "RPBE": 1.0}, "outcome": "On the way from below the atom meets a trap, out of which it has to climb about 2.5 eV in r²SCAN+rVV10, more than the barrier from that side. In r²SCAN+rVV10 the cell's moment is 3 μB at the upper landing and 1 at the top, so the barrier assumes that the spin changes freely on the way.", "energies": {"barrier_from_above_eV": {"r²SCAN+rVV10": 2.53, "HSE06+rVV10": 2.54, "rev-vdW-DF2": 2.55, "RPBE": 2.15}, "barrier_from_below_eV": {"r²SCAN+rVV10": 1.24, "HSE06+rVV10": 1.09, "rev-vdW-DF2": 1.33, "RPBE": 1.15}, "binding_energy_eV": {"r²SCAN+rVV10": 3.66, "HSE06+rVV10": 3.9, "rev-vdW-DF2": 3.33, "RPBE": 2.5}, "top_over_the_free_atom_eV": {"r²SCAN+rVV10": -0.93, "HSE06+rVV10": -1.15, "rev-vdW-DF2": -0.61, "RPBE": -0.13}, "top_over_the_deepest_minimum_eV": {"r²SCAN+rVV10": 2.73, "HSE06+rVV10": 2.76, "rev-vdW-DF2": 2.73, "RPBE": 2.37}, "deepest_minimum_over_the_solid_metal_eV": {"r²SCAN+rVV10": 0.67}, "top_over_the_solid_metal_eV": {"r²SCAN+rVV10": 3.4}, "deepest_minimum_over_an_adatom_on_the_perfect_sheet_eV": {"r²SCAN+rVV10": -1.5, "HSE06+rVV10": -1.82, "rev-vdW-DF2": -1.29, "RPBE": -1.11}, "top_over_an_adatom_on_the_perfect_sheet_eV": {"r²SCAN+rVV10": 1.23, "HSE06+rVV10": 0.93, "rev-vdW-DF2": 1.43, "RPBE": 1.27}}, "agreement": {"barrier_from_above": "The 4 functionals span 0.40 eV (16% of r²SCAN+rVV10's value), and agree on the sign.", "binding_energy": "The 4 functionals span 1.40 eV (38% of r²SCAN+rVV10's value), and agree on the sign.", "top_over_the_free_atom": "The 4 functionals span 1.02 eV (110% of r²SCAN+rVV10's value), and agree on the sign."}, "rates": {"about": "log₁₀ of the passages a second of an atom at the upper landing, by Arrhenius's law with an assumed, and not calculated, attempt frequency of 10¹³ per second. It leaves out getting away on the far side, and the atom's leaving by easier ways.", "at_100_C": {"r²SCAN+rVV10": -21.2, "HSE06+rVV10": -21.3, "rev-vdW-DF2": -21.4, "RPBE": -16.0, "spread_in_decades": 5.4}, "at_400_C": {"r²SCAN+rVV10": -5.9, "HSE06+rVV10": -6.0, "rev-vdW-DF2": -6.1, "RPBE": -3.1, "spread_in_decades": 3.0}}, "landing_from_above": {"height_A": 2.79, "nearest_neighbours_A": {"O": [2.03], "Se": [2.81, 2.82], "Mo": [3.19, 3.19]}, "guest_hirshfeld_moment_muB": 0.49, "guest_bader_charge_e": 1.67, "largest_move_of_a_sheet_atom_A": 0.2, "cell_moment_muB": {"r²SCAN+rVV10": 3.0, "HSE06+rVV10": 3.0, "rev-vdW-DF2": 3.0, "RPBE": 3.0}, "highest_filled_and_lowest_empty_level_from_the_upper_vacuum_eV": {"r²SCAN+rVV10": [-3.98, -3.63], "HSE06+rVV10": [-4.18, -3.54]}}, "landing_from_below": {"height_A": -3.48, "nearest_neighbours_A": {"Se": [2.67, 2.73, 2.73], "Mo": [3.45]}, "guest_hirshfeld_moment_muB": 0.99, "guest_bader_charge_e": 1.31, "largest_move_of_a_sheet_atom_A": 0.24, "cell_moment_muB": {"r²SCAN+rVV10": 3.0, "HSE06+rVV10": 3.0, "rev-vdW-DF2": 3.0, "RPBE": 3.0}, "highest_filled_and_lowest_empty_level_from_the_upper_vacuum_eV": {"r²SCAN+rVV10": [-4.5, -4.13], "HSE06+rVV10": [-4.68, -4.02]}}, "deepest_minimum": {"height_A": 2.58, "nearest_neighbours_A": {"O": [2.13], "Se": [2.62, 2.82, 2.87], "Mo": [2.89, 3.41, 3.63]}, "guest_hirshfeld_moment_muB": 0.02, "guest_bader_charge_e": 1.78, "sheet_bonds_opened": ["Mo–Se from 2.54 to 3.59 Å"], "largest_move_of_a_sheet_atom_A": 0.77, "cell_moment_muB": {"r²SCAN+rVV10": 1.0, "HSE06+rVV10": 1.0, "rev-vdW-DF2": 1.0, "RPBE": 1.0}, "highest_filled_and_lowest_empty_level_from_the_upper_vacuum_eV": {"r²SCAN+rVV10": [-4.01, -3.62], "HSE06+rVV10": [-4.38, -3.47]}}, "top_of_the_path": {"height_A": -1.82, "nearest_neighbours_A": {"O": [2.2], "Se": [2.54, 2.77, 2.92, 3.12], "Mo": [3.05, 3.24, 3.39]}, "guest_hirshfeld_moment_muB": 0.07, "guest_bader_charge_e": 1.86, "sheet_bonds_opened": ["Mo–Se from 2.54 to 3.38 Å", "Mo–Se from 2.54 to 4.38 Å", "Mo–O from 2.06 to 3.05 Å", "Mo–Se from 2.54 to 5.37 Å"], "sheet_bonds_made": ["Mo–Se from 4.24 to 2.73 Å"], "largest_move_of_a_sheet_atom_A": 2.04, "cell_moment_muB": {"r²SCAN+rVV10": 1.0, "HSE06+rVV10": 1.0, "rev-vdW-DF2": 1.0, "RPBE": 1.0}, "highest_filled_and_lowest_empty_level_from_the_upper_vacuum_eV": {"r²SCAN+rVV10": [-5.13, -4.56], "HSE06+rVV10": [-5.51, -4.38]}, "energy_of_bending_the_sheet_alone_eV": 7.71}, "path": {"about": "From above to below, in r²SCAN+rVV10, without the finer mesh. Energies count from the landing from above, and the images' include the smearing's entropy.", "steps": [{"minimum_eV": 0.0, "height_A": 2.79, "nearest_neighbours_A": {"O": [2.03], "Se": [2.81, 2.82], "Mo": [3.19, 3.19]}}, {"hop": "climbed", "top_eV": 2.53, "images_height_A": [2.79, 2.15, 0.6, -0.88, -1.82, -2.61, -3.08, -1.97, -2.76], "images_eV": [0.0, 0.01, 1.69, 2.23, 2.53, 1.54, 0.03, 1.27, 0.33], "images_cell_moment_muB": [3.0, 1.0, 1.0, 1.0, 1.0, 1.0, 1.0, 1.0, 1.0], "its_dips_relaxed": [{"minimum_eV": 0.03, "height_A": -3.08, "nearest_neighbours_A": {"O": [2.15], "Se": [2.48, 2.95, 2.95], "Mo": [3.45, 3.45]}}]}, {"minimum_eV": 0.33, "height_A": -2.76, "nearest_neighbours_A": {"Se": [2.47, 3.15, 3.15], "Mo": [3.21, 3.21, 3.34]}}, {"hop": "climbed", "top_eV": 1.61, "images_height_A": [-2.76, -2.76, -2.78, -2.87, -2.9, -2.96, -2.99, -3.15, -3.48], "images_eV": [0.33, 0.34, 0.39, 0.62, 0.93, 1.41, 1.61, 1.53, 1.34], "images_cell_moment_muB": [1.0, 1.0, 1.0, 1.0, 1.0, 1.0, 1.0, 1.0, 3.0]}, {"minimum_eV": 1.34, "height_A": -3.48, "nearest_neighbours_A": {"Se": [2.67, 2.73, 2.73], "Mo": [3.45]}}], "crosses_this_far_from_the_axis_A": 1.2, "higher_paths_tops_eV": [3.17]}, "structures": {"about": "Cartesian positions in Å, from r²SCAN+rVV10, of the guest and of 24 of the sheet's atoms about its way.", "cell": [[14.866, 8.583, 0.0], [-14.866, 8.583, 0.0], [0.0, 0.0, 17.0]], "empty": ["Mo 3.28 -1.89 -0.03", "Mo 1.55 0.89 -0.09", "Se 3.20 0.01 1.62", "Se 3.30 0.01 -1.68", "Mo -1.55 0.89 -0.10", "O 0.00 0.00 0.93", "Se 0.00 0.00 -1.90", "Se -1.61 2.77 1.62", "Se -1.66 2.85 -1.68", "Mo 0.00 3.79 -0.03", "Se 1.61 2.77 1.62", "Se 1.66 2.85 -1.68", "Mo -1.63 -4.75 0.00", "Se 0.00 -5.70 1.67", "Mo -3.28 -1.90 -0.03", "Se -1.59 -2.78 1.62", "Se -1.64 -2.86 -1.68", "Mo 1.63 -4.75 0.00", "Mo 0.00 -1.78 -0.10", "Se 1.59 -2.78 1.62", "Se 1.64 -2.86 -1.68", "Mo -4.93 0.96 0.00", "Se -3.20 0.01 1.62", "Se -3.30 0.01 -1.68"], "landing_from_above": ["Y -0.69 -0.40 2.69", "Mo 3.33 -1.85 -0.02", "Mo 1.72 0.99 -0.14", "Se 3.27 0.04 1.62", "Se 3.36 0.01 -1.73", "Mo -1.66 0.83 -0.09", "O 0.12 0.07 0.89", "Se 0.00 0.00 -1.86", "Se -1.55 2.72 1.65", "Se -1.63 2.83 -1.65", "Mo 0.06 3.81 -0.02", "Se 1.67 2.81 1.62", "Se 1.69 2.91 -1.73", "Mo -1.65 -4.78 0.01", "Se -0.01 -5.71 1.69", "Mo -3.33 -1.92 -0.02", "Se -1.68 -2.84 1.69", "Se -1.70 -2.90 -1.70", "Mo 1.61 -4.73 0.03", "Mo -0.11 -1.85 -0.09", "Se 1.58 -2.70 1.65", "Se 1.63 -2.83 -1.65", "Mo -4.96 0.96 0.01", "Se -3.30 -0.04 1.69", "Se -3.36 -0.02 -1.70"], "landing_from_below": ["Y 0.00 -2.03 -3.65", "Mo 3.30 -1.85 -0.04", "Mo 1.57 0.92 -0.10", "Se 3.20 0.02 1.62", "Se 3.32 0.04 -1.71", "Mo -1.57 0.92 -0.10", "O 0.00 0.04 0.86", "Se 0.00 0.14 -2.10", "Se -1.61 2.78 1.63", "Se -1.68 2.89 -1.68", "Mo 0.00 3.79 -0.02", "Se 1.61 2.78 1.63", "Se 1.68 2.88 -1.68", "Mo -1.65 -4.84 -0.02", "Se 0.00 -5.72 1.66", "Mo -3.30 -1.86 -0.04", "Se -1.55 -2.78 1.52", "Se -1.72 -2.92 -1.72", "Mo 1.65 -4.83 -0.02", "Mo 0.00 -1.69 -0.21", "Se 1.54 -2.78 1.52", "Se 1.71 -2.92 -1.72", "Mo -4.93 0.96 0.01", "Se -3.20 0.02 1.62", "Se -3.32 0.04 -1.70"], "deepest_minimum": ["Y -0.63 -1.00 2.48", "Mo 3.26 -1.89 -0.06", "Mo 1.63 1.04 -0.22", "Se 3.19 0.05 1.54", "Se 3.33 0.01 -1.76", "Mo -1.50 1.00 -0.15", "O 0.12 0.22 0.91", "Se 0.02 0.22 -2.04", "Se -1.57 2.85 1.58", "Se -1.69 2.91 -1.74", "Mo 0.02 3.84 -0.10", "Se 1.65 2.85 1.54", "Se 1.71 2.98 -1.80", "Mo -1.68 -4.91 0.13", "Se 0.01 -5.81 1.74", "Mo -3.25 -1.99 0.17", "Se -1.95 -3.24 2.12", "Se -1.60 -2.91 -1.47", "Mo 1.60 -4.81 0.05", "Mo 0.10 -1.51 -0.28", "Se 1.49 -2.73 1.59", "Se 1.62 -2.92 -1.70", "Mo -4.90 0.95 0.06", "Se -3.15 0.03 1.72", "Se -3.27 -0.08 -1.57"], "top_of_the_path": ["Y -0.33 -0.97 -2.20", "Mo 3.39 -1.82 -0.13", "Mo 1.67 1.01 -0.32", "Se 3.13 0.04 1.51", "Se 3.43 0.09 -1.80", "Mo -1.62 0.95 0.07", "O -0.04 -0.15 -0.19", "Se 0.80 0.84 -3.58", "Se -1.61 2.84 1.69", "Se -1.65 2.83 -1.61", "Mo 0.01 3.81 -0.01", "Se 1.63 2.73 1.56", "Se 1.73 3.04 -1.72", "Mo -1.99 -4.88 0.09", "Se 0.02 -5.59 1.63", "Mo -3.44 -1.90 0.03", "Se -1.76 -2.86 1.66", "Se -2.06 -3.10 -1.78", "Mo 1.94 -4.79 0.00", "Mo -0.06 -3.20 -0.14", "Se 1.71 -2.78 1.56", "Se 1.84 -2.89 -1.87", "Mo -4.91 0.96 0.06", "Se -3.24 0.00 1.71", "Se -3.24 0.00 -1.63"]}, "run_times": ["relaxation with r²SCAN+rVV10 in our DFT code (3 atoms): 7 s on 8 vCPUs (AMD EPYC).", "starting structures, relaxed by the learned potential PET-MAD-S 1.6 (81 atoms): 52 s on 4 vCPUs (AMD EPYC).", "r²SCAN+rVV10 relaxations in our DFT code, with searches for lower electronic states, 14 runs (81 to 82 atoms): 172 to 3,004 s each on 16 vCPUs (AMD EPYC, AMD EPYC 9755, Intel Xeon).", "a search for resting places and paths, by the learned potential PET-MAD-S 1.6 (82 atoms): 1,646 s on 8 vCPUs (Intel Xeon).", "r²SCAN+rVV10 climbing elastic band in our DFT code, with a search for lower electronic states at its top, 3 runs (82 atoms): 3,010 to 7,725 s each on 16 vCPUs (AMD EPYC, Intel Xeon).", "single points in our DFT code, with searches for lower electronic states, by r²SCAN+rVV10, rev-vdW-DF2, RPBE, 6 runs (1 to 82 atoms): 76 to 3,928 s each on 16 vCPUs (AMD EPYC, AMD EPYC 9755, Intel Xeon).", "HSE06+rVV10 single point in our DFT code, started from r²SCAN+rVV10's, with searches for lower electronic states, 4 runs (82 atoms): 75 to 138 s each on one H100.", "single points in our DFT code, with searches for lower electronic states, by r²SCAN+rVV10 (81 atoms): 389 s on 16 vCPUs (AMD EPYC).", "HSE06+rVV10 single point in our DFT code, started from r²SCAN+rVV10's, with searches for lower electronic states, 2 runs (1 to 81 atoms): 15 to 54 s each on one H200.", "r²SCAN+rVV10 relaxation of the solid metal in our DFT code (2 atoms): 49 s on 8 vCPUs (AMD EPYC)."]}